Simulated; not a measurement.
{"formula": "RbVS3", "space_group": "Cmc2_1", "property": "orbital make-up of the electronic states", "method": {"name": "r²SCAN+rVV10, with Löwdin's projections of the states", "program": "our DFT code", "known_error": "In our tests on 61 crystals, our DFT code and VASP agreed within 0.05 eV on a centre and 1 point on a share nine times in ten, but another choice of orbitals often changes a share by 10 to 60% of itself, and typically moves a centre by 0.1 eV, or by 0.3 for an early metal's d and 0.7 for a metal's p."}, "notes": ["Our DFT code projects the states on free atoms' orbitals, made orthogonal by Löwdin's method, and our own script averages over energy, so counts and shares are approximate.", "A shell's centre is the mean energy of the middle 80% of its filled states, over all its element's atoms, and its marks are the means around their 10% and 90% points. Its count includes its share of the bonds, so a formally empty shell has one too.", "Energies are from the valence-band top, and states are counted down to −17 eV. A shell may have gaps between its marks, so its centre is a mean and needn't be a level. Weight in a distant band can pull a mark far out, and the centre too.", "The shares of the highest filled and the lowest empty state are means over any states that are degenerate with them. Those within 0.3 eV can differ, since a flatter band nearby can outweigh that state.", "The rest of the states lies in shells that aren't named, such as most elements' outer s, or in no orbital, as between the atoms. Most metals' empty p shells aren't projected on, so their neighbours' counts and shares take in part of that weight.", "These states are calculated without spin–orbit coupling, which would split Rb 4p."], "caution": "The crystal's structure or ground state is in some doubt; see the notes after the results.", "structure": {"cell": {"a": 6.931, "b": 12.344, "c": 5.811}, "sites": [["Rb", "4a", 0, 0.178, 0], ["V", "4a", 0, 0.4631, 0.3517], ["S", "4a", 0, 0.3079, 0.4945], ["S", "8b", 0.2285, 0.4491, 0.0397]], "relaxed_in": "r²SCAN+rVV10", "starting_structure": "a calculated one from the Open Quantum Materials Database"}, "values": {"filled_shells": {"Rb 4p": {"electrons_per_atom": 6.0, "centre_eV": -10.11, "lower_mark_eV": -10.2, "upper_mark_eV": -10.0}, "V 3d": {"electrons_per_atom": 3.7, "centre_eV": -2.82, "lower_mark_eV": null, "upper_mark_eV": -1.3}, "S 3p": {"electrons_per_atom": 4.6, "centre_eV": -2.33, "lower_mark_eV": -3.9, "upper_mark_eV": -0.6}}, "shares_within_0.3_eV_of_the_valence_band_top_percent": {"S 3p": 97, "V 3d": 1, "the rest": 1}, "shares_within_0.3_eV_of_the_conduction_band_bottom_percent": {"V 3d": 67, "S 3p": 28, "the rest": 5}, "shares_of_the_highest_filled_state_percent": {"S 3p": 98, "V 3d": 1, "the rest": 1}, "shares_of_the_lowest_empty_state_percent": {"V 3d": 59, "S 3p": 35, "the rest": 6}}, "ground_state": {"method": "r²SCAN+rVV10", "program": "our DFT code", "energy_above_hull_meV_per_atom": 37, "magnetic_order": "none"}, "notes_on_the_results": {"notes": ["Part of V 3d lies far down, among the s bands, which pull its lower mark down to −6.3 eV, so that isn't given as a value.", "The highest energy at which Rb 4p holds most of the states is −9.94 eV, and the next band begins 5.35 eV above that.", "The remaining notes are on the crystal's structure and ground state.", "The crystal's relaxation moved far from the starting structure.", "At its size, the gap in r²SCAN+rVV10 is typically 20 to 40% too narrow, by our tests, and can be under half the real one."]}, "run_times": {"this_property": ["Our DFT code, r²SCAN+rVV10 single point with density of states (10 atoms, 5×5×5 k-mesh, 810-point k-mesh for the density of states): 43 s on 16 vCPUs (Intel Xeon)."]}}